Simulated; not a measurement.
{"formula": "Pd6CuZn2", "space_group": "Fmmm", "property": "Bader charges", "method": {"name": "r²SCAN, with Bader's analysis of the density", "program": "our DFT code", "known_error": "In our tests on over 100 crystals, our DFT code's and VASP's mean charges of an element differed by 0.01 e in the median, and by about 0.3 e at most, in perchlorates, where our DFT code's match a calculation with all the electrons."}, "notes": ["A Bader charge is not an oxidation state: in a salt it's usually smaller, and in an alloy it also counts how the atoms share the space.", "Our own script averages the atoms' charges, and gives any maximum of the density on a bond between two like atoms of a non-metal or metalloid to those atoms.", "Electrons between the atoms, as in an electride, count as an atom's unless the density has a maximum there."], "values": {"mean_charges_e": {"Pd": -0.22, "Cu": 0.24, "Zn": 0.54}, "mean_basin_volumes_Å3": {"Pd": 15.8, "Cu": 10.9, "Zn": 10.6}}, "structure": {"cell": {"a": 4.052, "b": 10.309, "c": 12.145}, "sites": [["Pd", "8h", 0, 0.3416, 0], ["Pd", "16m", 0, 0.1555, 0.1674], ["Cu", "4a", 0, 0, 0], ["Zn", "8i", 0, 0, 0.3373]], "relaxed_in": "r²SCAN", "starting_structure": "a calculated one from the Alexandria database"}, "ground_state": {"method": "r²SCAN", "program": "our DFT code", "energy_above_hull_meV_per_atom": 5, "magnetic_order": "none"}, "notes_on_the_results": {"notes": ["The remaining notes are on the crystal's structure and ground state.", "The crystal lies 5 meV per atom above another structure of this formula, one from OQMD in space group P4_2/mnm."]}, "run_times": {"this_property": ["Our DFT code, r²SCAN single point with Bader charges (9 atoms, 768 k-points): 65 s on 4 vCPUs (Intel Xeon)."]}}